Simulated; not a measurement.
{"series": "dissociative adsorption, as the face changes (reaction: GeH₃CH₃(g) → GeH₂CH₃* + H*; crystal: Ge; cover of the other sites: H)", "what_changes": "the face", "about": "These values are gathered from the members' own records, and the series may have further members that aren't given here. A pair of members is compared in the methods that have both. The methods disagree on it if two put it in opposite orders, each by more than any stated margin, and it's otherwise too close to tell if one is within that margin. Signs are counted likewise. A percentage is null where the mean size is within the margin. Agreement between methods doesn't show that they're right.", "quantities": [{"quantity": "the barrier from the lowest earlier minimum on the surface to the saddle, in eV", "methods_and_checks": ["Plane-wave PAW DFT on slabs in the DFT code, with no zero-point terms. A learned potential proposed the structures, r²SCAN+rVV10 converged them, and any other method is a single point on those. This sort of step missed our check against measurements. Against 3 measured activation energies of hydrides' and HCl's sticking on Si(001) and Ge(001), with zero-point terms added and the lowest of our mechanisms for each, r²SCAN+rVV10 was off by 0.33 eV on average (98% of their mean size), and too low in each. On the same structures the error was 0.26 eV (77%) in HSE06-D3(BJ), 0.21 eV (62%) in rev-vdW-DF2, 0.19 eV (57%) in RPBE. An apparent activation energy of sticking is only a rough measure of the saddle's energy from the gas. RPBE has no dispersion term, so can put a state that dispersion binds, as it does a large adsorbed molecule, far too high. The methods' agreement is therefore also counted without it. A value “on a cluster” is a hybrid's on the slab, corrected to the named method on a cluster that is cut from it, and so isn't independent of that hybrid's."], "members": [{"member": "(001)-2×1, at the two atoms of one dimer (bare Ge and bare Ge)", "r²SCAN+rVV10": 0.6, "HSE06-D3(BJ)": 0.66, "rev-vdW-DF2": 0.68, "RPBE": 0.52, "ωB97M-V on a cluster": 0.81}, {"member": "(110), at two bonded surface atoms (bare Ge and bare Ge)", "r²SCAN+rVV10": 0.75, "HSE06-D3(BJ)": 0.79, "rev-vdW-DF2": 0.84, "RPBE": 0.82, "ωB97M-V on a cluster": 0.9}], "agreement": {"margin": 0.03, "all methods but RPBE and ωB97M-V on a cluster": {"on_each_member's_sign": {"agree": 2, "disagree": 0}, "on_each_pair's_order": {"agree": 1, "disagree": 0}}, "all methods": {"on_each_member's_sign": {"agree": 2, "disagree": 0}, "on_each_pair's_order": {"agree": 1, "disagree": 0}}, "HSE06-D3(BJ) against r²SCAN+rVV10": {"on_each_member's_sign": {"agree": 2, "disagree": 0}, "on_each_pair's_order": {"agree": 1, "disagree": 0}, "mean_difference": 0.05, "mean_absolute_difference_as_percent_of_the_mean_size": 7.4, "mean_absolute_difference_in_changes_between_members_as_percent_of_their_mean_size": 13.3}, "rev-vdW-DF2 against r²SCAN+rVV10": {"on_each_member's_sign": {"agree": 2, "disagree": 0}, "on_each_pair's_order": {"agree": 1, "disagree": 0}, "mean_difference": 0.085, "mean_absolute_difference_as_percent_of_the_mean_size": 12.6, "mean_absolute_difference_in_changes_between_members_as_percent_of_their_mean_size": 6.7}, "RPBE against r²SCAN+rVV10": {"on_each_member's_sign": {"agree": 2, "disagree": 0}, "on_each_pair's_order": {"agree": 1, "disagree": 0}, "mean_difference": -0.005, "mean_absolute_difference_as_percent_of_the_mean_size": 11.1, "mean_absolute_difference_in_changes_between_members_as_percent_of_their_mean_size": 100.0}, "ωB97M-V on a cluster against r²SCAN+rVV10": {"on_each_member's_sign": {"agree": 2, "disagree": 0}, "on_each_pair's_order": {"agree": 1, "disagree": 0}, "mean_difference": 0.18, "mean_absolute_difference_as_percent_of_the_mean_size": 26.7, "mean_absolute_difference_in_changes_between_members_as_percent_of_their_mean_size": 40.0}}}, {"quantity": "the largest rise on the whole way from the reactants to the products, any desorption included, in eV", "methods_and_checks": ["Plane-wave PAW DFT on slabs in the DFT code, with no zero-point terms. A learned potential proposed the structures, r²SCAN+rVV10 converged them, and any other method is a single point on those. This sort of step missed our check against measurements. Against 3 measured activation energies of hydrides' and HCl's sticking on Si(001) and Ge(001), with zero-point terms added and the lowest of our mechanisms for each, r²SCAN+rVV10 was off by 0.33 eV on average (98% of their mean size), and too low in each. On the same structures the error was 0.26 eV (77%) in HSE06-D3(BJ), 0.21 eV (62%) in rev-vdW-DF2, 0.19 eV (57%) in RPBE. An apparent activation energy of sticking is only a rough measure of the saddle's energy from the gas. RPBE has no dispersion term, so can put a state that dispersion binds, as it does a large adsorbed molecule, far too high. The methods' agreement is therefore also counted without it. A value “on a cluster” is a hybrid's on the slab, corrected to the named method on a cluster that is cut from it, and so isn't independent of that hybrid's."], "members": [{"member": "(001)-2×1, at the two atoms of one dimer (bare Ge and bare Ge)", "r²SCAN+rVV10": 0.6, "HSE06-D3(BJ)": 0.66, "rev-vdW-DF2": 0.68, "RPBE": 0.68, "ωB97M-V on a cluster": 0.81}, {"member": "(110), at two bonded surface atoms (bare Ge and bare Ge)", "r²SCAN+rVV10": 0.75, "HSE06-D3(BJ)": 0.79, "rev-vdW-DF2": 0.84, "RPBE": 0.99, "ωB97M-V on a cluster": 0.9}], "agreement": {"margin": 0.03, "all methods but RPBE and ωB97M-V on a cluster": {"on_each_member's_sign": {"agree": 2, "disagree": 0}, "on_each_pair's_order": {"agree": 1, "disagree": 0}}, "all methods": {"on_each_member's_sign": {"agree": 2, "disagree": 0}, "on_each_pair's_order": {"agree": 1, "disagree": 0}}, "HSE06-D3(BJ) against r²SCAN+rVV10": {"on_each_member's_sign": {"agree": 2, "disagree": 0}, "on_each_pair's_order": {"agree": 1, "disagree": 0}, "mean_difference": 0.05, "mean_absolute_difference_as_percent_of_the_mean_size": 7.4, "mean_absolute_difference_in_changes_between_members_as_percent_of_their_mean_size": 13.3}, "rev-vdW-DF2 against r²SCAN+rVV10": {"on_each_member's_sign": {"agree": 2, "disagree": 0}, "on_each_pair's_order": {"agree": 1, "disagree": 0}, "mean_difference": 0.085, "mean_absolute_difference_as_percent_of_the_mean_size": 12.6, "mean_absolute_difference_in_changes_between_members_as_percent_of_their_mean_size": 6.7}, "RPBE against r²SCAN+rVV10": {"on_each_member's_sign": {"agree": 2, "disagree": 0}, "on_each_pair's_order": {"agree": 1, "disagree": 0}, "mean_difference": 0.16, "mean_absolute_difference_as_percent_of_the_mean_size": 23.7, "mean_absolute_difference_in_changes_between_members_as_percent_of_their_mean_size": 106.7}, "ωB97M-V on a cluster against r²SCAN+rVV10": {"on_each_member's_sign": {"agree": 2, "disagree": 0}, "on_each_pair's_order": {"agree": 1, "disagree": 0}, "mean_difference": 0.18, "mean_absolute_difference_as_percent_of_the_mean_size": 26.7, "mean_absolute_difference_in_changes_between_members_as_percent_of_their_mean_size": 40.0}}}, {"quantity": "the saddle's energy from the gas, in eV", "methods_and_checks": ["Plane-wave PAW DFT on slabs in the DFT code, with no zero-point terms. A learned potential proposed the structures, r²SCAN+rVV10 converged them, and any other method is a single point on those. This sort of step missed our check against measurements. Against 3 measured activation energies of hydrides' and HCl's sticking on Si(001) and Ge(001), with zero-point terms added and the lowest of our mechanisms for each, r²SCAN+rVV10 was off by 0.33 eV on average (98% of their mean size), and too low in each. On the same structures the error was 0.26 eV (77%) in HSE06-D3(BJ), 0.21 eV (62%) in rev-vdW-DF2, 0.19 eV (57%) in RPBE. An apparent activation energy of sticking is only a rough measure of the saddle's energy from the gas. RPBE has no dispersion term, so can put a state that dispersion binds, as it does a large adsorbed molecule, far too high. The methods' agreement is therefore also counted without it. A value “on a cluster” is a hybrid's on the slab, corrected to the named method on a cluster that is cut from it, and so isn't independent of that hybrid's."], "members": [{"member": "(001)-2×1, at the two atoms of one dimer (bare Ge and bare Ge)", "r²SCAN+rVV10": 0.06, "HSE06-D3(BJ)": 0.01, "rev-vdW-DF2": 0.21, "RPBE": 0.68, "ωB97M-V on a cluster": 0.2}, {"member": "(110), at two bonded surface atoms (bare Ge and bare Ge)", "r²SCAN+rVV10": 0.28, "HSE06-D3(BJ)": 0.2, "rev-vdW-DF2": 0.46, "RPBE": 0.99, "ωB97M-V on a cluster": 0.38}], "agreement": {"margin": 0.03, "all methods but RPBE and ωB97M-V on a cluster": {"on_each_member's_sign": {"agree": 1, "disagree": 0, "too_close_to_tell": 1}, "on_each_pair's_order": {"agree": 1, "disagree": 0}}, "all methods": {"on_each_member's_sign": {"agree": 1, "disagree": 0, "too_close_to_tell": 1}, "on_each_pair's_order": {"agree": 1, "disagree": 0}}, "HSE06-D3(BJ) against r²SCAN+rVV10": {"on_each_member's_sign": {"agree": 1, "disagree": 0, "too_close_to_tell": 1}, "on_each_pair's_order": {"agree": 1, "disagree": 0}, "mean_difference": -0.065, "mean_absolute_difference_as_percent_of_the_mean_size": 38.2, "mean_absolute_difference_in_changes_between_members_as_percent_of_their_mean_size": 13.6}, "rev-vdW-DF2 against r²SCAN+rVV10": {"on_each_member's_sign": {"agree": 2, "disagree": 0}, "on_each_pair's_order": {"agree": 1, "disagree": 0}, "mean_difference": 0.165, "mean_absolute_difference_as_percent_of_the_mean_size": 97.1, "mean_absolute_difference_in_changes_between_members_as_percent_of_their_mean_size": 13.6}, "RPBE against r²SCAN+rVV10": {"on_each_member's_sign": {"agree": 2, "disagree": 0}, "on_each_pair's_order": {"agree": 1, "disagree": 0}, "mean_difference": 0.665, "mean_absolute_difference_as_percent_of_the_mean_size": 391.2, "mean_absolute_difference_in_changes_between_members_as_percent_of_their_mean_size": 40.9}, "ωB97M-V on a cluster against r²SCAN+rVV10": {"on_each_member's_sign": {"agree": 2, "disagree": 0}, "on_each_pair's_order": {"agree": 1, "disagree": 0}, "mean_difference": 0.12, "mean_absolute_difference_as_percent_of_the_mean_size": 70.6, "mean_absolute_difference_in_changes_between_members_as_percent_of_their_mean_size": 18.2}}}, {"quantity": "the adsorption energy, in eV", "methods_and_checks": ["Plane-wave PAW DFT on slabs in the DFT code, with no zero-point terms. A learned potential proposed the structures, r²SCAN+rVV10 converged them, and any other method is a single point on those. This sort of step missed our check against measurements. Against 3 measured activation energies of hydrides' and HCl's sticking on Si(001) and Ge(001), with zero-point terms added and the lowest of our mechanisms for each, r²SCAN+rVV10 was off by 0.33 eV on average (98% of their mean size), and too low in each. On the same structures the error was 0.26 eV (77%) in HSE06-D3(BJ), 0.21 eV (62%) in rev-vdW-DF2, 0.19 eV (57%) in RPBE. An apparent activation energy of sticking is only a rough measure of the saddle's energy from the gas. RPBE has no dispersion term, so can put a state that dispersion binds, as it does a large adsorbed molecule, far too high. The methods' agreement is therefore also counted without it. A value “on a cluster” is a hybrid's on the slab, corrected to the named method on a cluster that is cut from it, and so isn't independent of that hybrid's."], "members": [{"member": "(001)-2×1, at the two atoms of one dimer (bare Ge and bare Ge)", "r²SCAN+rVV10": -0.53, "HSE06-D3(BJ)": -0.65, "rev-vdW-DF2": -0.47, "RPBE": 0.16, "ωB97M-V on a cluster": -0.6}, {"member": "(110), at two bonded surface atoms (bare Ge and bare Ge)", "r²SCAN+rVV10": -0.47, "HSE06-D3(BJ)": -0.58, "rev-vdW-DF2": -0.38, "RPBE": 0.16, "ωB97M-V on a cluster": -0.52}], "agreement": {"margin": 0.03, "all methods but RPBE and ωB97M-V on a cluster": {"on_each_member's_sign": {"agree": 2, "disagree": 0}, "on_each_pair's_order": {"agree": 1, "disagree": 0}}, "all methods": {"on_each_member's_sign": {"agree": 0, "disagree": 2}, "on_each_pair's_order": {"agree": 0, "disagree": 0, "too_close_to_tell": 1}}, "HSE06-D3(BJ) against r²SCAN+rVV10": {"on_each_member's_sign": {"agree": 2, "disagree": 0}, "on_each_pair's_order": {"agree": 1, "disagree": 0}, "mean_difference": -0.115, "mean_absolute_difference_as_percent_of_the_mean_size": 23.0, "mean_absolute_difference_in_changes_between_members_as_percent_of_their_mean_size": 16.7}, "rev-vdW-DF2 against r²SCAN+rVV10": {"on_each_member's_sign": {"agree": 2, "disagree": 0}, "on_each_pair's_order": {"agree": 1, "disagree": 0}, "mean_difference": 0.075, "mean_absolute_difference_as_percent_of_the_mean_size": 15.0, "mean_absolute_difference_in_changes_between_members_as_percent_of_their_mean_size": 50.0}, "RPBE against r²SCAN+rVV10": {"on_each_member's_sign": {"agree": 0, "disagree": 2}, "on_each_pair's_order": {"agree": 0, "disagree": 0, "too_close_to_tell": 1}, "mean_difference": 0.66, "mean_absolute_difference_as_percent_of_the_mean_size": 132.0, "mean_absolute_difference_in_changes_between_members_as_percent_of_their_mean_size": 100.0}, "ωB97M-V on a cluster against r²SCAN+rVV10": {"on_each_member's_sign": {"agree": 2, "disagree": 0}, "on_each_pair's_order": {"agree": 1, "disagree": 0}, "mean_difference": -0.06, "mean_absolute_difference_as_percent_of_the_mean_size": 12.0, "mean_absolute_difference_in_changes_between_members_as_percent_of_their_mean_size": 33.3}}}, {"quantity": "the reaction energy, in eV", "methods_and_checks": ["Plane-wave PAW DFT on slabs in the DFT code, with no zero-point terms. A learned potential proposed the structures, r²SCAN+rVV10 converged them, and any other method is a single point on those. This sort of step missed our check against measurements. Against 3 measured activation energies of hydrides' and HCl's sticking on Si(001) and Ge(001), with zero-point terms added and the lowest of our mechanisms for each, r²SCAN+rVV10 was off by 0.33 eV on average (98% of their mean size), and too low in each. On the same structures the error was 0.26 eV (77%) in HSE06-D3(BJ), 0.21 eV (62%) in rev-vdW-DF2, 0.19 eV (57%) in RPBE. An apparent activation energy of sticking is only a rough measure of the saddle's energy from the gas. RPBE has no dispersion term, so can put a state that dispersion binds, as it does a large adsorbed molecule, far too high. The methods' agreement is therefore also counted without it. A value “on a cluster” is a hybrid's on the slab, corrected to the named method on a cluster that is cut from it, and so isn't independent of that hybrid's."], "members": [{"member": "(001)-2×1, at the two atoms of one dimer (bare Ge and bare Ge)", "r²SCAN+rVV10": -1.89, "HSE06-D3(BJ)": -2.0, "rev-vdW-DF2": -1.5, "RPBE": -1.06, "ωB97M-V on a cluster": -1.99}, {"member": "(110), at two bonded surface atoms (bare Ge and bare Ge)", "r²SCAN+rVV10": -1.83, "HSE06-D3(BJ)": -1.97, "rev-vdW-DF2": -1.41, "RPBE": -0.86}], "agreement": {"margin": 0.03, "all methods but RPBE and ωB97M-V on a cluster": {"on_each_member's_sign": {"agree": 2, "disagree": 0}, "on_each_pair's_order": {"agree": 0, "disagree": 0, "too_close_to_tell": 1}}, "all methods": {"on_each_member's_sign": {"agree": 2, "disagree": 0}, "on_each_pair's_order": {"agree": 0, "disagree": 0, "too_close_to_tell": 1}}, "HSE06-D3(BJ) against r²SCAN+rVV10": {"on_each_member's_sign": {"agree": 2, "disagree": 0}, "on_each_pair's_order": {"agree": 0, "disagree": 0, "too_close_to_tell": 1}, "mean_difference": -0.125, "mean_absolute_difference_as_percent_of_the_mean_size": 6.7, "mean_absolute_difference_in_changes_between_members_as_percent_of_their_mean_size": 50.0}, "rev-vdW-DF2 against r²SCAN+rVV10": {"on_each_member's_sign": {"agree": 2, "disagree": 0}, "on_each_pair's_order": {"agree": 1, "disagree": 0}, "mean_difference": 0.405, "mean_absolute_difference_as_percent_of_the_mean_size": 21.8, "mean_absolute_difference_in_changes_between_members_as_percent_of_their_mean_size": 50.0}, "RPBE against r²SCAN+rVV10": {"on_each_member's_sign": {"agree": 2, "disagree": 0}, "on_each_pair's_order": {"agree": 1, "disagree": 0}, "mean_difference": 0.9, "mean_absolute_difference_as_percent_of_the_mean_size": 48.4, "mean_absolute_difference_in_changes_between_members_as_percent_of_their_mean_size": 233.3}}}]}